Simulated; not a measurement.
{"formula": "SrScPt2", "space_group": "R-3m", "property": "relaxed structure and formation energy", "method": {"name": "r²SCAN", "program": "our DFT code", "known_error": "On alloys and other crystals with few anions or none in our tests, it missed measured formation enthalpies by 0.05 eV per atom and volumes by 1.5% on average. Its competing phases and elements may have used any of our builds. Put on one zero, their energies agreed within 0.13 meV per atom in nine of ten, but about one magnetic run in fifty ended in another state."}, "notes": ["A learned potential took the relaxation's first steps, and DFT finished it. No distortion of lower symmetry was looked for, except any that an order of spins or orbitals brings, so the crystal may be unstable against one.", "The values with spin–orbit coupling rest on a further run, with no atom moved. All the others leave it out. In our tests on six compounds, our DFT code and VASP differed by 0.01 eV per atom on average in the coupling's effect on the formation energy.", "The hull is built from a list of measured and predicted phases of these elements, in the same method. Most of those were relaxed by a learned potential and then loosely by DFT, which in a few left the potential's cell as it was.", "In our tests the cohesive energies of 22 transition metals missed by 0.4 eV per atom on average, and a compound carries its elements' errors in proportion.", "The states at the Fermi level are averaged over about 0.1 eV.", "The formation energy is relative to fcc Sr (ferromagnetic in r²SCAN, unlike the real metal; the moments lower that metal by about 8 meV per Sr atom), hcp Sc (ferromagnetic in r²SCAN, unlike the real metal; the moments lower that metal by about 40 meV per Sc atom) and fcc Pt.", "Our list of phases has no other structure of this formula, so none was compared."], "values": {"formation_energy_eV_per_atom": -1.005, "energy_above_hull_meV_per_atom": 106, "cohesive_energy_eV_per_atom": 5.3, "band_gap_eV": 0.0, "states_at_fermi_level_per_eV_per_atom": 0.49, "unenhanced_sommerfeld_coefficient_mJ_per_K2_per_mol_of_atoms": 1.14, "density_g_per_cm3": 9.15, "volume_Å3_per_atom": 23.72, "magnetic_order": "none", "formation_energy_with_spin_orbit_eV_per_atom": -0.956, "band_gap_with_spin_orbit_eV": 0.0, "states_at_fermi_level_with_spin_orbit_per_eV_per_atom": 0.53, "dimensions_of_bonding": 3, "is_polar": false, "nearest_neighbours_Å": {"Sc–Pt": 2.69, "Sr–Pt": 3.29}, "neighbours": {"Sr": "8 Pt (6 at 3.29 and 2 at 3.39 Å) and 6 Sc at 3.75 Å", "Sc": "6 Pt at 2.69 Å and 6 Sr at 3.75 Å [distorted icosahedron]", "Pt": "3 Sc at 2.69 Å, 3 Pt at 2.94 Å and 4 Sr (3 at 3.29 and 1 at 3.39 Å)"}, "lowest_mixture_of_other_formulas": [{"formula": "ScPt", "space_group": "Cmcm", "share_of_atoms": 0.5, "formation_energy_eV_per_atom": -1.32, "structure_is_from": "OQMD"}, {"formula": "SrPt", "space_group": "P6_3/mmc", "share_of_atoms": 0.5, "formation_energy_eV_per_atom": -0.902, "structure_is_by_analogy": true}], "energy_above_that_mixture_meV_per_atom": 106}, "structure": {"cell": {"a": 4.505, "c": 16.195}, "sites": [["Sr", "3a", 0, 0, 0], ["Sc", "3b", 0, 0, 0.5], ["Pt", "6c", 0, 0, 0.2093]], "relaxed_in": "r²SCAN", "before_relaxation": {"source": "a calculated one from the Alexandria database", "space_group": "R-3m", "cell": {"a": 4.536, "c": 16.168}, "sites": [["Sr", "3a", 0, 0, 0], ["Sc", "3b", 0, 0, 0.5], ["Pt", "6c", 0, 0, 0.2102]]}}, "notes_on_the_results": {"notes": ["The ScPt in the mixture lies 15 meV per atom below a measured form, which is in space group Pm-3m (COD 1523662).", "No lower state came from starting with parallel or opposed spins."]}, "run_times": {"relaxation_and_ground_state": ["The learned potential PET-MAD, first guess at the structure, which DFT may not use (4 atoms): 9 s on 4 vCPUs (AMD EPYC).", "Our DFT code, r²SCAN single point, 8 runs: from 7 s (4 atoms, 108 k-points, spin-polarised) to 25 s (8 atoms, 160 k-points, spin-polarised, light settings) on 4 vCPUs (Intel Xeon), summing to 99 s.", "Our DFT code, r²SCAN single point (8 atoms, 256 k-points, spin-polarised, light settings): 22 s on 16 vCPUs (Intel Xeon).", "Our DFT code, r²SCAN relaxation (4 atoms, 448 k-points, 6 steps): 17 s on 4 vCPUs (Intel Xeon).", "Our DFT code, r²SCAN relaxation (4 atoms, 2,560 k-points, 5 steps): 21 s on 16 vCPUs (Intel Xeon).", "Our DFT code, r²SCAN single point with band energies (4 atoms, 675 k-points, bands at 264 k-points): 17 s on 4 vCPUs (Intel Xeon).", "Our DFT code, r²SCAN single point with density of states (4 atoms, 1,600 k-points): 19 s on 4 vCPUs (Intel Xeon).", "Our DFT code, r²SCAN+SOC single point with density of states (4 atoms, 1,600 k-points): 21 s on 16 vCPUs (Intel Xeon).", "Together these used 28 vCPU-minutes."]}}